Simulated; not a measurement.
{"film": "amorphous In–Ga oxide (In:Ga = 1:2)", "defect": "one H in an oxygen vacancy", "method": "Plane-wave PAW DFT in VASP 6.6.1, with the potentials In_d, Ga_d_GW, Zn, O and H, at 450 eV, in a periodic amorphous cell of about 72 metal atoms, made self-consistent at the one k-point (¼, ¼, ¼). Each run begins with a rough one in PBEsol, which in a charged cell gives a BRMIX warning, as it starts from neutral atoms. Every run is a single point at a structure that r²SCAN relaxed in our DFT code, in a cell that a learned potential had quenched. A defect's structure is a minimum from a search about one site. It needn't be the lowest there, nor its charge the stable one. The cell has one defect for about 100 O, and a uniform background cancels any charge. Its O are matched to the perfect film's by the least movement, which also names any vacant site, and a distance from the defect is from the nearest of that site and its H. r²SCAN and LAK are meta-GGAs, and HSE06 is a screened hybrid. A quadrupole coupling, as NMR sees it, is C_Q = eQV_zz/h, where V_zz is the largest principal value in size of the electric field gradient at the nucleus, with the atoms at rest and no spin. η is that tensor's asymmetry, from 0 to 1, and near 1 the sign of C_Q means little. Q is 2.85783 for ²H, −25.58 for ¹⁷O, 772 for ¹¹⁵In, 107 for ⁷¹Ga and 122 for ⁶⁷Zn, in mb (Pyykkö, Mol. Phys. 116, 1328, 2018), the last good to 8%. The cores are frozen, so their polarisation is left out. The atoms described are any H, any hydroxyl's O, the nearest metal to any H on metal and, where electrons are trapped, the nearby metal or pair of metals whose spheres gain most s electrons in r²SCAN. Beside an H, those must also match the metals that hold the electrons in our DFT code. If that leaves no O or no metal, the most changed one is added, which is that within 4 Å whose 1s level the defect moves most, up or down. In, Ga and Zn count as bonded to O within 2.65, 2.35 and 2.5 Å, and to H within 2.45, 2.2 and 2.25, and H to O within 1.3.", "film's_making": "The film is modelled by 8 cubic, periodic and stoichiometric cells of 180 atoms, with no surface and no hydrogen of their own. A learned potential cooled each from a melt, at 10 K/ps from 1,900 to 700 K, at no pressure. r²SCAN relaxed the cells to zero pressure, though a cube keeps a shear stress of about 1 GPa, and aged them: it put a vacancy (neutral, and +2) or a proton at each O, or a hydride beside each metal atom, relaxed, undid that and relaxed again, and kept any form that was over 0.04 eV lower with no O–O or metal–metal bond. A wider search can still find lower ones. A sputtered or ALD film isn't made so, and its structure may differ.", "known_errors": "Against PySCF's r²SCAN with all electrons in 11 small molecules, the gradients at In, Ga and Zn were on average 10 to 12% too small with the usual potentials, and 2 to 4% with semicore ones, which free the next s and p shells. With either they were about 4% too small at O, and 3% too large at H. In four cells of amorphous InGaZnO₄, semicore potentials raised In's by 10%, Ga's by 9% and Zn's by 4%. No value here is corrected for that. In five defects' cells with the usual potentials, a cutoff of 600 eV or four k-points moved an element's in r²SCAN by under 1% on average. No larger cell was tried, and no second code has repeated a film.", "lab_check": "Against seven measured couplings of Zn, Ga and O in crystalline oxides and hydroxides, r²SCAN's median miss was 20%, which misses our bar of 15%, LAK's 20% and HSE06's 18%. r²SCAN's were 20 to 26% too small at three Ga, 43% at the one Zn, and up to 17% too large at three O. With semicore potentials, which we tried afterwards, its median miss was 18%. We found none at In or H, or in a film.", "series": "Quadrupole couplings: single H atoms in oxygen vacancies in amorphous In–Ga oxide (In:Ga = 1:2)", "cell": {"name": "cell 5, site 87", "atoms_with_no_defect": "In24 Ga48 O108", "side_Å": 13.04, "film's_density_g/cm³": 5.82}, "charge": "−1", "hydrogen_is": "H on metal", "metals_about_the_vacant_site_in_the_perfect_film": "In2Ga2", "atoms_within_4_Å_of_the_defect_or_described_below,_by_their_numbers_in_this_cell,_xyz_in_Å": "the vacant site: 0.38 -1.24 0.59; H 179: 0.00 0.00 0.00; Ga 69: -0.96 0.11 1.17; In 12: -0.01 -2.58 -0.58; In 13: 1.78 -2.39 1.60; O 97: 0.82 -0.95 -1.83; Ga 34: 2.21 -0.19 -0.76; O 101: 2.89 -0.61 0.87; O 144: 1.83 1.58 -1.03; O 132: -0.03 0.67 2.66; O 177: -2.24 1.43 0.74; O 96: -0.86 2.08 -1.71; O 178: -2.44 -1.09 1.21; O 99: 0.16 3.01 0.88; O 112: 1.32 -1.60 3.69; O 93: 2.76 -3.37 -0.11; Ga 48: -1.40 3.04 -0.26; Ga 66: 0.86 1.88 -2.65; O 164: -2.06 -3.19 -0.67; O 157: -3.01 -0.40 -1.59; Ga 55: -3.43 0.14 0.13; O 153: 0.59 -4.05 2.58; Ga 33: 1.92 3.00 0.18; Ga 51: 0.01 2.55 2.65; In 4: -2.07 0.90 -2.93; Ga 28: -0.03 -0.39 4.19; Ga 60: -2.98 -2.82 0.88; O 79: -1.49 -1.60 3.84; O 175: 0.57 -3.98 -2.02; Ga 36: 1.95 -0.84 -3.30; O 155: -0.18 0.87 -3.87; O 114: 2.91 2.24 1.52", "about_this_form": ["Its H is bonded as at charge +1, and metals nearby trap the two further electrons. Except in Ga-rich films with no In, such forms nearly always lie over their site's form at +1 in HSE06, even with the Fermi level at the conduction edge."], "nuclei": [{"nucleus": "²H of atom 179", "is": "an H on metal", "neighbours_(and_how_many_O_each_metal_has)": "Ga at 1.52 Å (3 O); nearest O at 2.22 and 2.63 Å", "C_Q_MHz": {"r²SCAN": 0.09, "LAK": 0.094, "HSE06": 0.091}, "η": {"r²SCAN": 0.04, "LAK": 0.04, "HSE06": 0.04}}, {"nucleus": "¹⁷O of atom 93", "is": "the most changed O within 4 Å", "neighbours_(and_how_many_O_each_metal_has)": "Ga at 1.92 Å (5 O), In at 2.13 Å (6 O), In at 2.20 Å (5 O)", "from_the_defect_Å": 3.28, "in_the_perfect_film": "Ga at 1.93 Å (5 O), In at 2.14 Å (6 O), In at 2.32 Å (6 O), In at 2.56 Å (5 O)", "moved_from_there_Å": 0.58, "in_the_perfect_film_in_r²SCAN": {"C_Q_MHz": 3.45, "η": 0.47}, "C_Q_MHz": {"r²SCAN": 5.12, "LAK": 4.83, "HSE06": 5.35}, "η": {"r²SCAN": 0.37, "LAK": 0.43, "HSE06": 0.37}}, {"nucleus": "⁷¹Ga of atom 69", "is": "the nearest metal to an H on metal", "neighbours": "O at 1.84, 1.89 and 1.91 Å; H at 1.52 Å; nearest metal Ga at 2.68 Å", "from_the_defect_Å": 1.52, "in_the_perfect_film": "O at 1.83, 1.85, 1.85 and 1.87 Å; nearest metal Ga at 2.74 Å", "moved_from_there_Å": 0.4, "in_the_perfect_film_in_r²SCAN": {"C_Q_MHz": 26.3, "η": 0.32}, "C_Q_MHz": {"r²SCAN": 28.0, "LAK": 27.9, "HSE06": 28.4}, "η": {"r²SCAN": 0.94, "LAK": 0.94, "HSE06": 0.93}}, {"nucleus": "¹¹⁵In of atom 12", "is": "a metal with a share of the trapped electrons", "neighbours": "O at 2.09, 2.14 and 2.22 Å; nearest metal In at 2.83 Å", "from_the_defect_Å": 1.82, "in_the_perfect_film": "O at 2.01, 2.08, 2.09, 2.12 and 2.56 Å; nearest metal Ga at 3.06 Å", "moved_from_there_Å": 0.46, "s_electrons_gained_in_r²SCAN": 0.17, "in_the_perfect_film_in_r²SCAN": {"C_Q_MHz": 390, "η": 0.41}, "C_Q_MHz": {"r²SCAN": -304, "LAK": -320, "HSE06": -324}, "η": {"r²SCAN": 0.89, "LAK": 0.82, "HSE06": 0.85}}, {"nucleus": "¹¹⁵In of atom 13", "is": "a metal with a share of the trapped electrons", "neighbours": "O at 2.19, 2.20, 2.23, 2.27 and 2.29 Å; nearest metal In at 2.83 Å", "from_the_defect_Å": 2.08, "in_the_perfect_film": "O at 2.14, 2.14, 2.16, 2.19, 2.20 and 2.23 Å; nearest metal In at 2.97 Å", "moved_from_there_Å": 0.23, "s_electrons_gained_in_r²SCAN": 0.08, "in_the_perfect_film_in_r²SCAN": {"C_Q_MHz": -142, "η": 0.13}, "C_Q_MHz": {"r²SCAN": -192, "LAK": -203, "HSE06": -205}, "η": {"r²SCAN": 0.77, "LAK": 0.72, "HSE06": 0.76}}], "other_atoms_within_4_Å": {"columns": "the atom (and its neighbours), its distance from the defect in Å, C_Q in MHz in the perfect film in r²SCAN, the same here in r²SCAN, LAK and HSE06, and η here in r²SCAN", "rows": ["O 97 (InGa2) 2.22 3.68 5.31 5.08 5.45 0.41", "Ga 34 (4 O, was 5 O) 2.34 16.8 21.6 21.8 22.2 0.34", "O 101 (InGa2) 2.61 4.76 5.48 5.10 5.71 0.57", "O 144 (Ga3) 2.63 6.19 6.27 5.92 6.45 0.27", "O 132 (Ga3) 2.74 5.35 5.72 5.36 5.93 0.13", "O 177 (Ga3) 2.76 5.13 3.71 3.50 3.88 0.85", "O 96 (InGa2) 2.83 3.72 4.89 4.53 5.07 0.55", "O 178 (Ga3) 2.89 4.81 5.17 4.85 5.33 0.72", "O 99 (Ga3) 3.14 6.34 6.44 6.09 6.61 0.08", "O 112 (In3Ga) 3.26 2.66 2.82 2.61 2.96 0.40", "Ga 48 (5 O) 3.36 -7.9 -14.4 -14.6 -14.9 0.50", "Ga 66 (5 O) 3.36 -9.2 -10.0 -10.2 -10.3 0.82", "O 164 (In2Ga) 3.37 5.06 4.42 4.07 4.58 0.26", "O 157 (In2Ga) 3.43 6.05 6.15 5.73 6.40 0.23", "Ga 55 (4 O) 3.43 23.4 20.3 20.6 21.2 0.80", "O 153 (In4) 3.46 -3.09 -3.30 -3.17 -3.45 0.31", "Ga 33 (4 O) 3.57 -15.4 -15.7 -15.7 -16.2 0.38", "Ga 51 (4 O) 3.68 11.1 11.2 11.2 11.8 0.57", "In 4 (5 O) 3.69 178 178 176 188 0.59", "Ga 28 (5 O) 3.72 -16.7 -15.7 -15.9 -16.2 0.47", "Ga 60 (4 O) 3.72 -16.2 -17.1 -17.0 -17.6 0.80", "O 79 (InGa2) 3.76 4.53 5.27 4.93 5.46 0.43", "O 175 (In2Ga) 3.79 6.04 6.06 5.62 6.32 0.47", "Ga 36 (4 O) 3.93 -21.9 26.0 26.2 -26.9 0.99", "O 155 (In2Ga) 3.97 4.99 4.31 3.96 4.56 0.68", "O 114 (InGa2) 3.98 5.33 5.13 4.69 5.37 0.57"]}, "run_times": ["r²SCAN ground state, with core levels and field gradients, in VASP, 2 runs (180 atoms): 662 to 708 s each on 16 vCPUs (AMD EPYC, Intel Xeon).", "LAK ground state, with core levels and field gradients, in VASP (180 atoms): 988 s on 16 vCPUs (Intel Xeon).", "HSE06 ground state, with core levels and field gradients, in VASP (180 atoms): 3,636 s on 16 vCPUs (AMD EPYC)."]}